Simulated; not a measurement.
{"formula": "Ta3S2", "space_group": "Aem2", "property": "Seebeck coefficient against doping and temperature", "of": {"carriers": "electrons"}, "method": {"name": "Boltzmann equation at a constant relaxation time, on HSE06's bands with spin–orbit coupling, as our own script fitted them to its levels and r²SCAN's", "program": "The DFT code and BoltzTraP2 26.3.1", "known_error": "In our tests on five undoped semimetals at 300 K, it had the wrong sign in two, and missed the measured coefficients by 8 to 79 μV/K, while it gave another, Fe₂VAl, a false gap of about 1 eV. In later tests with the DFT code on ScAs and WSi₂, whose bands overlap by over 1 eV, it had the right signs, and missed their small coefficients by up to 7 μV/K. In our tests on 16 doped crystals with gaps under 1 eV in r²SCAN, it missed 66 measured coefficients by 20 μV/K in the median, and nine in ten by under 70."}, "notes": ["BoltzTraP2 interpolated the bands from 457 k-points that symmetry leaves distinct, and misses further points near the edges by about 3 meV.", "Each mass is that of one parabolic band with as many electrons and the same conductivity or Seebeck coefficient. Those are of the electrons alone, and count the undoped crystal's own among them.", "The values without an axis are for grains of all orientations side by side.", "While one sign of carrier conducts, the coefficient depends on how the relaxation time changes with energy, and not on its length. The second set of values has scattering in proportion to the density of states, which in doped crystals missed measurements by more, nearly always falling short, and sometimes had the wrong sign. Among undoped semimetals it had the measured sign in CoSi, NbP, NbAs, TaAs and ScAs, but on r²SCAN's bands not in Fe₂VAl.", "Doping only moves the Fermi level in the static crystal's bands, which is crude at 10²¹ per cm³. Phonon drag and polarons are left out, and whether the crystal can be so doped or so heated isn't calculated."], "caution": "Some of these results are doubtful; see the notes after them.", "structure": {"cell": {"a": 7.497, "b": 17.327, "c": 5.645}, "sites": [["Ta", "4c", 0.0055, 0.25, 0], ["Ta", "4c", 0.3423, 0.25, 0.2669], ["Ta", "8d", 0.1045, 0.1082, 0.2517], ["Ta", "8d", 0.2802, 0.1669, 0.7445], ["S", "8d", 0.1717, 0.0412, 0.8773], ["S", "8d", 0.4155, 0.1172, 0.3749]], "relaxed_in": "r²SCAN", "starting_structure": "a measured one from the Crystallography Open Database"}, "values": {"net_doping_per_cm3": [1e+18, 1e+19, 1e+20, 1e+21], "seebeck_coefficient_microvolt_per_K": {"300 K": [4, -13, -88, -15], "600 K": [5, -1, -51, -31], "900 K": [7, 4, -24, -50]}, "seebeck_coefficient_with_scattering_by_density_of_states_microvolt_per_K": {"300 K": [4, 1, -45, 26], "600 K": [-22, -24, -44, 27], "900 K": [-25, -26, -34, 16]}, "seebeck_coefficient_by_axis_microvolt_per_K": {"a": {"300 K": [-24, -39, -85, -2], "600 K": [-28, -33, -67, -7], "900 K": [-31, -33, -50, -18]}, "b": {"300 K": [24, 10, -52, -43], "600 K": [31, 27, -5, -84], "900 K": [35, 33, 12, -114]}, "c": {"300 K": [28, 8, -100, -21], "600 K": [28, 20, -45, -44], "900 K": [31, 27, -10, -63]}}, "conductivity_over_relaxation_time_1e18_per_ohm_m_s": {"300 K": [3.7, 3.7, 5.8, 24], "600 K": [7.2, 7.3, 8.0, 23], "900 K": [10, 10, 11, 22]}, "conductivity_over_relaxation_time_by_axis_1e18_per_ohm_m_s": {"a": {"300 K": [4.9, 5.1, 8.5, 28], "600 K": [9.1, 9.1, 11, 27], "900 K": [12, 12, 13, 25]}, "b": {"300 K": [1.3, 1.3, 1.8, 3.1], "600 K": [2.1, 2.1, 2.1, 3.7], "900 K": [2.6, 2.6, 2.5, 4.3]}, "c": {"300 K": [4.7, 4.7, 7.1, 40], "600 K": [11, 11, 11, 39], "900 K": [17, 17, 17, 37]}}, "undoped_seebeck_coefficient_microvolt_per_K": {"300 K": 6, "600 K": 5, "900 K": 8}, "undoped_seebeck_coefficient_with_scattering_by_density_of_states_microvolt_per_K": {"300 K": 4, "600 K": -21, "900 K": -25}, "undoped_seebeck_coefficient_by_axis_microvolt_per_K": {"a": {"300 K": -22, "600 K": -28, "900 K": -31}, "b": {"300 K": 26, "600 K": 31, "900 K": 35}, "c": {"300 K": 30, "600 K": 28, "900 K": 32}}, "undoped_conductivity_over_relaxation_time_1e18_per_ohm_m_s": {"300 K": 3.7, "600 K": 7.2, "900 K": 10}, "undoped_conductivity_over_relaxation_time_by_axis_1e18_per_ohm_m_s": {"a": {"300 K": 4.9, "600 K": 9.0, "900 K": 12}, "b": {"300 K": 1.3, "600 K": 2.1, "900 K": 2.6}, "c": {"300 K": 4.8, "600 K": 11, "900 K": 17}}, "undoped_carriers_of_each_sign_per_cm3": {"300 K": 2.6e+19, "600 K": 7.7e+19, "900 K": 1.4e+20}, "fermi_level_above_the_conduction_band_bottom_eV": {"300 K": [0.01, 0.01, 0.06, 0.34], "600 K": [0.01, 0.01, 0.05, 0.33], "900 K": [0.02, 0.02, 0.05, 0.3]}, "conductivity_mass_in_electron_masses": {"300 K": [0.48, 0.49, 0.56, 1.2], "600 K": [0.62, 0.62, 0.65, 1.2], "900 K": [0.75, 0.75, 0.78, 1.3]}, "seebeck_mass_in_electron_masses": {"300 K": [1.0, 1.0, 1.0, 0.49], "600 K": [0.87, 0.87, 0.83, 0.53], "900 K": [0.76, 0.75, 0.73, 0.61]}, "highest_power_factor_over_relaxation_time_1e10_W_per_m_K2_s": {"300 K": 5.1, "600 K": 5.8, "900 K": 6.2}, "doping_at_that_power_factor_per_cm3": {"300 K": 2e+20, "600 K": 3e+20, "900 K": 6e+20}, "seebeck_coefficient_at_that_power_factor_microvolt_per_K": {"300 K": -82, "600 K": -68, "900 K": -60}, "overlap_of_these_bands_eV": 0.06}, "ground_state": {"method": "r²SCAN", "program": "dft", "energy_above_hull_meV_per_atom": 0, "magnetic_order": "none"}, "notes_on_the_results": {"notes": ["The bands are r²SCAN's, corrected by a fit to HSE06's own levels at 60 k-points. Near the edges the fit misses a point that is left out of it by about 19 meV, on average.", "The bands have an overlap of 0.06 eV, against an overlap of 0.10 eV in r²SCAN with spin–orbit coupling. A narrow gap or an overlap can change much with the method, and these results with it. HSE06 was made self-consistent on a thin k-mesh, which can widen a narrow gap by about 0.05 eV.", "Within 0.3 eV of their bottom, the conduction bands have minima at a point near k = (0, 0.1, 0.07) (4 valleys, with one spin) and at the zone-boundary point k = (0, 1, 0) (one valley, with one spin, 0.03 eV higher). Here k is in the reciprocal axes of the conventional cell. Near the valence band's top the fit misses one of HSE06's own levels by 46 meV. Valleys with a barrier of under 15 meV between them count as one. Where the coupling parts the spins, a valley that is named for a point may lie beside it.", "If the real crystal has a gap, even HSE06 may leave it too narrow or closed, since the structure was relaxed without one, which can move the bonds that set it.", "The undoped crystal's own electrons and holes change the coefficient by 10 μV/K or more up to 10²⁰ per cm³ at 300 K, up to 10²⁰ at 600 K and up to 10²⁰ at 900 K, and the second set's often at heavier doping and lower temperature too. Those values, of which some even have their sign reversed, hang on the overlap, and on giving electrons and holes the same relaxation time.", "The undoped values hang on the overlap, and the coefficient above all on the assumption that electrons and holes have the same relaxation time. At 600 and 900 K the two sets disagree even in its sign, so the bands alone don't settle it.", "The highest power factor is sought among the dopings of 10¹⁷ to 10²¹ per cm³ that give the coefficient the carriers' own sign, and leave the Fermi level within 0.5 eV of the overlap. At 300, 600 and 900 K its coefficient is under 100 μV/K in size, so the carriers' own conduction of heat would leave a poor thermoelectric.", "The remaining notes are on the crystal's structure and ground state.", "The ground state's bands, in r²SCAN, touch or overlap only slightly, and that functional can close a real gap."]}, "run_times": {"this_property": ["r²SCAN+SOC single point with band energies, 11 runs (20 atoms, 144 k-points): from 64 s (bands at 6 k-points) to 2.3 min (bands at 68 k-points) on 16 vCPUs (AMD EPYC), summing to 19 min.", "Gaussian-process model of a hybrid's correction to the bands, 5 runs: 3 to 8 s each on 4 vCPUs (AMD EPYC), summing to 27 s.", "HSE06+SOC single point with band energies, 9 runs (20 atoms, 15 k-points, bands at 6 k-points, light settings): 2.3 to 3.9 min each on 32 vCPUs (AMD EPYC), summing to 29 min.", "BoltzTraP2, band interpolation and Boltzmann transport (20 atoms, 26 bands, 457 irreducible k-points): 20 s on 4 vCPUs (AMD EPYC).", "BoltzTraP2, band interpolation and search for valleys (20 atoms, 26 bands, 457 irreducible k-points): 13 s on 4 vCPUs (AMD EPYC).", "Together these used 21 vCPU-hours."]}}